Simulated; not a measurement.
{"formula": "Sr2FeGaO5", "space_group": "Cmc2_1", "property": "magnetic ordering temperature, exchange couplings and magnons", "method": {"name": "r²SCAN+U (U = 2.5 eV on Fe) fit to collinear orders' energies, with a classical Monte Carlo", "program": "The DFT code and UppASD 6.0.2", "known_error": "On oxides and fluorides with a U it was mostly too low, and came within a quarter of the measured ordering temperature for 7 of 9 in our first test but only 1 of 11 in a second, where it gave 0.1 to 2 times the measured one, and it was far too high for a ferromagnetic iodide."}, "notes": ["These values belong to the calculated collinear order, which may well not be the real one, and another order would have others.", "The couplings are from the energies of collinear orders, with the relaxed crystal held. 16 runs were made, in cells of up to 54 atoms. The k-meshes have 40 to 144 points.", "The model leaves out anisotropy, which can hold a collinear order against a small gain.", "The Curie–Weiss temperature is much rougher than an ordering temperature, and can have the wrong sign where couplings compete.", "A coupling's neighbours are the number of such pairs that an atom of its first site has, on average.", "With the same couplings, quantum spins S would have mean-field and Curie–Weiss temperatures (S + 1)/S times as large as these classical ones.", "With a U the couplings and magnons may still be too strong. Classical spins order too low, which can hide that in the temperature.", "The remaining notes are on the crystal's structure and ground state.", "In our tests on oxides, the gap in r²SCAN with a U missed measured ones by 0.5 eV on average, and was about as often too wide as too narrow.", "r²SCAN+U can choose the wrong magnetic order, or give one to a crystal that really has none."], "caution": "Some of these results are doubtful; see the notes after them.", "structure": {"cell": {"a": 3.233, "b": 14.272, "c": 10.26}, "sites": [["Sr", "4a", 0, 0.1103, 0], ["Sr", "4a", 0, 0.1336, 0.3745], ["Fe", "4a", 0, 0.2206, 0.6579], ["Ga", "4a", 0, 0.4431, 0.2305], ["O", "4a", 0, 0.0518, 0.6397], ["O", "4a", 0, 0.2866, 0.0359], ["O", "4a", 0, 0.3159, 0.29], ["O", "4a", 0, 0.3504, 0.6803], ["O", "4a", 0, 0.4995, 0.8883]], "relaxed_in": "r²SCAN+U (U = 2.5 eV on Fe)", "starting_structure": "a calculated one from the Alexandria database"}, "values": {"neel_temperature_K": null, "mean_field_temperature_K": null, "curie_weiss_temperature_K": -76, "model_keeps_the_order": false, "magnon_bandwidth_meV": null, "mean_spins_with_what_they_induce_μB": {"Fe": 5.0}, "chief_couplings": [{"pair": "Fe–Fe", "distance_Å": 3.23, "neighbours": 2, "spins": "opposed", "J_meV": -7.59}, {"pair": "Fe–Fe", "distance_Å": 5.44, "neighbours": 4, "spins": "half opposed", "J_meV": 0.09}, {"pair": "Fe–Fe", "distance_Å": 6.47, "neighbours": 2, "spins": "parallel", "J_meV": -0.95}, {"pair": "Fe–Fe", "distance_Å": 7.11, "neighbours": 4, "spins": "half opposed", "J_meV": -0.48}, {"pair": "Fe–Fe", "distance_Å": 7.32, "neighbours": 4, "spins": "half opposed", "J_meV": -0.26}]}, "ground_state": {"method": "r²SCAN+U", "program": "dft", "energy_above_hull_meV_per_atom": 74, "magnetic_order": "antiferromagnetic"}, "notes_on_the_results": {"notes": ["They are fitted to E = −Σ J e·e over pairs of unit vectors, so a positive J favours parallel spins. There are 5 couplings, out to 7.3 Å, which take in those of longer bonds. The fit misses the energies by 0.03 meV per spin, where those energies span 17 meV per spin.", "All of one atom's couplings add up to: Fe +13.3 meV. In such a sum each counts as positive where it favours this order. In the model, parallel spins lie 17 meV per spin above this order, with the structure held.", "Cooled in UppASD, the model ends in a spiral or canted state, 0.37 meV per spin below this order. That gain is 5.3% of the cooled state's energy. In that state the Fe–Fe pairs at 3.23 Å that are opposed in this order have a mean cosine of −0.92, and the Fe–Fe pairs at 7.11 Å that are parallel in this order have a mean cosine of −0.56.", "In a classical Monte Carlo (UppASD) the cooled state orders at 10 K, against 54 K in mean field. Since that state isn't the collinear order that was calculated, neither of its temperatures is given as a value. In one direction its order has next to no stiffness, since its layers or chains are hardly coupled or since couplings cancel, and a lone layer or chain of such spins never quite orders. So the Monte Carlo's figure is only an estimate: the temperature at which the order spreads across the finite sample that was simulated, or across one of its layers. Whether and where the real crystal orders would depend on its anisotropy and on quantum fluctuations, which are left out."]}, "run_times": {"this_property": ["r²SCAN+U single point, 13 runs (spin-polarised): from 95 s (18 atoms, 144 k-points) to 12 min (54 atoms, 40 k-points) on 4 vCPUs (Intel Xeon), summing to 67 min.", "r²SCAN+U single point, 3 runs (54 atoms, 40 k-points, spin-polarised): 3.9 to 4.8 min each on 16 vCPUs (Intel Xeon), summing to 13 min.", "UppASD, classical Heisenberg Monte Carlo temperature scan with the model's ground state (4 spins and 32 couplings per cell, supercells of some thousands of spins): 31 s on 16 vCPUs (AMD EPYC).", "Together these used 8.0 vCPU-hours."]}}